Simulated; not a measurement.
{"formula": "YAl2", "space_group": "Fd-3m", "property": "relaxed structure and ground state", "method": {"name": "r²SCAN+D4", "program": "dft", "in_general": "The crystal is relaxed with density functional theory in a plane-wave PAW code, using r²SCAN+D4, with spin. That is r²SCAN, a meta-GGA functional, with the D4 correction for dispersion forces. DFT starts from a learned potential's guess (PET-MAD or PET-OMat) where that lies near the starting structure, and from the starting structure too where the guess goes far. A few collinear magnetic orders are tried wherever a moment survives, and the relaxation keeps the starting symmetry unless such an order lowers it. All this is at 0 K, for perfectly ordered crystals, without zero-point energy, spin–orbit coupling or a Hubbard U. D4 adds an attraction between pairs of atoms, whose strength goes by their elements, their numbers of neighbours and their estimated charges, and a term for triples. For many elements the pairs' strength can change abruptly with the number of neighbours, which put steps of up to 40 meV per atom in the energies of their measured crystals as we scaled the cells. Such steps turned up with Be, Na, Mg, K, Ca, Cr, Mn, Fe, Co, Ni, Rb, Sr, Tc, Ru, Pd, In, Sn, Cs, Ba, Eu, Re, Os, Tl and Pb, though seldom with some of them. Smaller ones, of up to about 7 meV per atom, also turned up with some of the other elements, most often Mo and W."}, "values": {"volume_Å3_per_atom": 20.01, "density_g_per_cm3": 3.95, "formation_energy_eV_per_atom": -0.581, "band_gap_eV": 0.0, "magnetic_order": "none"}, "structure": {"origin_choice": 2, "cell": {"a": 7.831}, "sites": [["Y", "8a", 0.125, 0.125, 0.125], ["Al", "16d", 0.5, 0.5, 0.5]], "relaxed_in": "r²SCAN+D4", "starting_structure": "a calculated one from the Materials Project", "before_relaxation": {"space_group": "Fd-3m", "origin_choice": 2, "cell": {"a": 7.849}, "sites": [["Y", "8a", 0.125, 0.125, 0.125], ["Al", "16d", 0.5, 0.5, 0.5]]}}, "notes_on_the_results": {"notes": ["Relaxed YAl₂: space group Fd-3m, 6 atoms in the primitive cell, 20.01 Å³ per atom, 3.95 g/cm³", "Neighbours: Y has 12 Al at 3.25 Å and 4 Y at 3.39 Å. Al has 6 Al at 2.77 Å and 6 Y at 3.25 Å [icosahedron].", "Formation energy: −0.581 eV per atom, from hcp Y (space group P6_3/mmc, ferromagnetic in r²SCAN+D4, unlike the real metal; the moments lower it by about 40 meV per atom) and fcc Al (space group Fm-3m).", "Magnetism: no moments. No lower state came from starting with parallel or opposed spins.", "Band gap (r²SCAN+D4): none, so it is a metal. The density of states at the Fermi level, averaged over about 0.1 eV, is 0.60 per eV per atom."]}, "run_times": {"this_calculation": ["r²SCAN+D4 single point, 9 runs (6 atoms): from 5 s (432 k-points, light settings) to 31 s (7×7×7 k-mesh, spin-polarised, light settings) on 4 vCPUs (Intel Xeon), summing to 1.8 min.", "r²SCAN+D4 single point, 3 runs (12 atoms, spin-polarised, light settings): from 8 s to 23 s (both of those: 256 k-points) on 16 vCPUs (Intel Xeon), summing to 42 s.", "r²SCAN+D4 relaxation (6 atoms, 7×7×7 k-mesh, 4 steps): 9 s on 4 vCPUs (Intel Xeon).", "r²SCAN+D4 single point with band energies (6 atoms, 7×7×7 k-mesh, bands at 72 k-points): 9 s on 4 vCPUs (Intel Xeon).", "Together these used 20 vCPU-minutes."]}}